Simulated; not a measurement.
{"formula": "Ag2CdSnSe3S", "space_group": "Cm", "property": "point defect", "of": {"defect": "Ag vacancy"}, "method": {"name": "HSE06 supercell at one k-point, with the atoms held where r²SCAN+rVV10 left them after a search in PBEsol, and corrected for its size", "program": "VASP 6.6.1, with our DFT code for the band gap and the permittivities, and pydefect 0.10.1 for the correction", "known_error": "This sort of defect wasn't checked systematically, but donors' levels deeper than 0.1 eV were 0.3 eV from measured ones on average, and anion vacancies' 0.5 eV."}, "notes": ["Charges from +1 to −1 were calculated, in a supercell of 48 atoms whose images lie 11.2 Å apart. There, at one mean-value k-point, away from Γ, VASP relaxed eight defect structures with PBEsol, and then, with r²SCAN+rVV10, the best at each charge that the defect held. A relaxation stops, often at its first step in the second functional, once it is predicted to gain under 4 meV more in the first or 8 meV in the second, and that gain is counted. One that runs out of steps may have up to 50 meV left. The size correction (after Kumagai and Oba) uses a static permittivity of 9.9 to 11.5 by axis, from our DFT code's perturbation theory with r²SCAN. That functional gives this crystal a direct gap of only 0.28 eV, so the permittivity is a rough one, from a coarse k-mesh that avoids the points of high symmetry.", "A shallow level's depth isn't the hybrid's own, since the model takes its mass and permittivity from the study in r²SCAN.", "The remaining notes are on the crystal's structure and ground state.", "r²SCAN+rVV10 puts Cu's and Ag's filled d levels too high, so such a compound's gap is typically 0.6 to 1.1 eV too narrow, and can close."], "caution": "Some of these results are doubtful; see the notes after them.", "structure": {"cell": {"a": 8.29, "b": 8.4, "c": 7.368, "beta": 123.9}, "sites": [["Ag", "4b", 0, 0.2329, 0], ["Cd", "2a", 0.4971, 0, 0.4806], ["Sn", "2a", 1.0028, 0, 0.4867], ["Se", "2a", 0.6324, 0, 0.2278], ["Se", "4b", 0.1202, 0.2434, 0.7351], ["S", "2a", 0.1245, 0, 0.253]], "relaxed_in": "r²SCAN+rVV10", "starting_structure": "a calculated one from the Open Quantum Materials Database"}, "values": {"host_band_gap_eV": 0.82, "stable_charges": [0, -1], "transition_levels": [{"charges": "0/-1", "above_valence_band_eV": 0.05, "below_conduction_band_eV": 0.77, "kind": "shallow acceptor"}]}, "ground_state": {"method": "r²SCAN+rVV10", "program": "our DFT code", "energy_above_hull_meV_per_atom": 18, "magnetic_order": "none"}, "notes_on_the_results": {"notes": ["VASP then ran HSE06 on three of the defect's structures and on the perfect cell, with the atoms held. Those are the states that were stable in r²SCAN or might become so, and the hybrid hasn't tested any other charge. The valence-band top is the perfect cell's highest level, moved by r²SCAN's step from its k-point to the true top, and the gap of 0.8 eV is HSE06's by our DFT code. These values leave out spin–orbit coupling, which narrows the ground state's gap by 0.03 eV.", "As the Fermi level rises through the gap, the defect's charge goes from 0 to −1. (0/−1) is shallow: no deeper state of its hole was found, and a hydrogen-like model with a calculated band mass of 0.39 free-electron masses binds it by roughly 0.046 eV. No positive state was found to be stable in the gap (though the crossing (+1/−1) lies only 0.02 eV inside the valence band).", "Counting from the valence-band top, the study from r²SCAN+rVV10's energies, in the same gap, has (0/−1) shallow, about 0.046 eV from the valence-band top by a hydrogen-like model.", "At a charge of −1, its nearest S (at first 2.49 Å away) moves about 0.2 Å inwards, and its 3 nearest Se (at first 2.64 Å away) move about 0.25 Å inwards.", "In HSE06 some of the charge is in a band at a charge of 0, so that state is left out.", "These further numbers aren't settled. A state at a charge of 0 isn't counted, since some of the charge is in a band. If it is counted, then by HSE06's own states, at +1, 0 and −1, (0/−1) lies 0.01 eV above the valence-band top. The energy of so spread a hole depends on the cell. At its one k-point, the perfect crystal's highest filled level lies 0.16 eV below the valence-band top, and the hole gains up to 0.10 eV by exchange with itself."]}, "run_times": {"this_property": ["Our DFT code, r²SCAN single point, 2 runs (8 atoms): 12 s (45 k-points) and 30 s (180 k-points) on 4 vCPUs (AMD EPYC).", "Our DFT code, r²SCAN single point with band energies (8 atoms, 120 k-points, bands at 172 k-points): 19 s on 16 vCPUs (AMD EPYC).", "Our DFT code, r²SCAN single point with band energies, 2 runs (8 atoms): 17 s (100 k-points, bands at 4 k-points) and 21 s (120 k-points, bands at 5 k-points) on 4 vCPUs (AMD EPYC).", "Our DFT code, HSE06 single point with band energies, 2 runs (8 atoms, 75 k-points): 1.8 min (bands at 1 k-point) and 2.6 min (bands at 5 k-points) on 16 vCPUs.", "Our DFT code, HSE06 single point (8 atoms, 75 k-points): 2.3 min on 16 vCPUs (Intel Xeon).", "Our DFT code, r²SCAN DFPT permittivity and Born charges with their ground state (8 atoms, 45 k-points): 2.2 min on 16 vCPUs (AMD EPYC).", "Our DFT code, r²SCAN DFPT Γ-point phonons with their ground state (8 atoms, 45 k-points): 7.6 min on 16 vCPUs (AMD EPYC).", "pydefect, finite-size charge corrections, 9 runs: 2 to 3 s each on 4 vCPUs, summing to 21 s.", "Its runs, timed or not, include those on the perfect crystal, and the semilocal search for the defect's structures."]}}